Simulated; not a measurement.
{"formula": "Ba2Au6ZnBi", "space_group": "C2/m", "property": "Bader charges", "method": {"name": "r²SCAN, with Bader's analysis of the density", "program": "our DFT code", "known_error": "In our tests on over 100 crystals, our DFT code's and VASP's mean charges of an element differed by 0.01 e in the median, and by about 0.3 e at most, in perchlorates, where our DFT code's match a calculation with all the electrons."}, "notes": ["Sites are numbered by element in the order of the structure's list, and are given only where an element's atoms differ by 0.05 e or more.", "A Bader charge is not an oxidation state: in a salt it's usually smaller, and in an alloy it also counts how the atoms share the space.", "Our own script averages the atoms' charges, and gives any maximum of the density on a bond between two like atoms of a non-metal or metalloid to those atoms.", "Electrons between the atoms, as in an electride, count as an atom's unless the density has a maximum there.", "The values leave out spin–orbit coupling."], "structure": {"cell": {"a": 13.564, "b": 5.59, "c": 9.54, "beta": 133.45}, "sites": [["Ba", "4i", 0.2433, 0, 0.7038], ["Au", "4i", 0.2444, 0, 0.087], ["Au", "8j", 0.0062, 0.2523, 0.7819], ["Zn", "2a", 0, 0, 0], ["Bi", "2d", 0, 0.5, 0.5]], "relaxed_in": "r²SCAN", "starting_structure": "a calculated one from the Alexandria database"}, "values": {"mean_charges_e": {"Ba": 1.4, "Au": -0.54, "Zn": 0.49, "Bi": -0.04}, "charges_of_unlike_sites_e": {"Au1": -0.49, "Au2": -0.57}, "mean_basin_volumes_Å3": {"Ba": 27.9, "Au": 26.7, "Zn": 15.0, "Bi": 31.5}}, "ground_state": {"method": "r²SCAN", "program": "our DFT code", "energy_above_hull_meV_per_atom": 121, "magnetic_order": "none"}, "run_times": {"this_property": ["Our DFT code, r²SCAN single point with Bader charges (10 atoms, 360 k-points): 31 s on 16 vCPUs (Intel Xeon)."]}}